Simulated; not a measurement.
{"formula": "AlCmO3", "space_group": "R-3c", "property": "band gap", "method": {"name": "HSE06, without phonons or spin–orbit coupling, but for the values that name the coupling", "program": "dft", "known_error": "We have no test on such magnets, and in our tests on four magnetic dioxides of actinides HSE06 missed the measured gap by 0.3 eV on average."}, "notes": ["That is with the moments along c, and is only an estimate, since a magnet's band edges may be other states in the two methods.", "Coordinates of k are in the reciprocal axes of the conventional cell.", "The remaining notes are on the crystal's structure and ground state.", "Nearly all the compounds of Cm from which the hull is built are copies of like elements' compounds, so a missing competing phase is likelier than usual.", "r²SCAN can choose the wrong magnetic order, or give one to a crystal that really has none."], "values": {"band_gap_eV": 6.07, "gap_type": "indirect", "valence_top_at": "zone-boundary point k = (0.5, 0, 0.5)", "conduction_bottom_at": "Γ", "least_direct_gap_eV": 6.13, "least_direct_gap_at": "Γ", "band_gap_with_spin_orbit_eV": 5.46}, "structure": {"cell": {"a": 5.333, "c": 12.881}, "sites": [["Al", "6b", 0, 0, 0], ["Cm", "6a", 0, 0, 0.25], ["O", "18e", 0.4444, 0, 0.25]], "relaxed_in": "r²SCAN", "starting_structure": "a guess, made by putting other elements into another crystal's structure, with its cell estimated from like compounds, by learned potentials and a fit to DFT's volumes"}, "ground_state": {"method": "r²SCAN", "program": "dft", "energy_above_hull_meV_per_atom": 0, "band_gap_eV": 4.03, "band_gap_with_spin_orbit_eV": 3.43, "magnetic_order": "antiferromagnetic"}, "notes_on_the_results": {"notes": ["The gap with spin–orbit coupling is HSE06's, less the 0.61 eV that the coupling takes from the gap in r²SCAN on this structure."]}, "run_times": {"this_property": ["HSE06 single point with band energies (10 atoms, 4×4×4 k-mesh, bands at 2 k-points, spin-polarised): 44 s on 16 vCPUs (Intel Xeon)."]}}